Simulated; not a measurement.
{"formula": "Pb3Bi2S6", "space_group": "Cmcm", "property": "relaxed structure and ground state", "method": {"name": "vdW-DF2", "program": "VASP 6.6.1", "in_general": "The crystal is relaxed with density functional theory in VASP, a plane-wave PAW code, using vdW-DF2, a nonlocal van der Waals functional, with spin. DFT starts from a learned potential's guess (PET-MAD or PET-OMat) where that lies near the starting structure, and from the starting structure too where the guess goes far. A few collinear magnetic orders are tried wherever a moment survives, and the relaxation keeps the starting symmetry unless such an order lowers it. All this is at 0 K, for perfectly ordered crystals, without zero-point energy, spin–orbit coupling or a Hubbard U. VASP gives the energies, forces and stresses, and our own optimiser moves the atoms and the cell, with the stress corrected for the finite cutoff.", "caveats": ["Spin–orbit coupling, which is left out, may narrow or close this gap. In our tests on 266 insulators with bismuth, pooled over methods from PBE and r²SCAN to hybrids and G₀W₀, it took 0.45 eV off the gap in the median, and up to 1.7.", "The real crystal has Pb and Bi mixed almost equally on two sites. This is an ordered model of it, with Bi on the one that it seems to prefer."]}, "structure": {"cell": {"a": 4.241, "b": 14.048, "c": 21.445}, "sites": [["Pb", "4c", 0, 0.1758, 0.25], ["Bi", "8f", 0, 0.0884, 0.6348], ["Pb", "8f", 0, 0.3612, 0.547], ["S", "4a", 0, 0, 0], ["S", "4c", 0, 0.8211, 0.25], ["S", "8f", 0, 0.2758, 0.1], ["S", "8f", 0, 0.4552, 0.6647]], "relaxed_in": "vdW-DF2", "starting_structure": "a guess, made by exchanging Pb and Bi on two sites of an entry of the Crystallography Open Database", "before_relaxation": {"space_group": "Cmcm", "cell": {"a": 4.09, "b": 13.58, "c": 20.51}, "sites": [["Pb", "4c", 0, 0.1632, 0.25], ["Bi", "8f", 0, 0.082, 0.6428], ["Pb", "8f", 0, 0.3622, 0.5441], ["S", "4a", 0, 0, 0], ["S", "4c", 0, 0.81, 0.25], ["S", "8f", 0, 0.275, 0.087], ["S", "8f", 0, 0.457, 0.673]]}}, "values": {"volume_Å3_per_atom": 29.04, "density_g_per_cm3": 6.4, "formation_energy_eV_per_atom": -0.569, "band_gap_eV": 0.85, "least_direct_gap_eV": 0.9, "magnetic_order": "none"}, "notes_on_the_results": {"notes": ["Relaxed Pb₃Bi₂S₆: space group Cmcm, 22 atoms in the primitive cell, 29.04 Å³ per atom, 6.40 g/cm³", "Neighbours: Pb1 has 8 S (2 at 2.94, 4 at 3.35 and 2 at 3.51 Å, the nearest two 92° apart). Bi has 6 S at 2.78 to 3.15 Å [BiS₆ octahedron, uneven bonds, angles 86 to 96°]. Pb2 has 6 S at 2.85 to 3.37 Å [PbS₆ octahedron, uneven bonds, angles 85 to 97°]. S1 has 4 Pb at 3.05 Å and 2 Bi at 3.15 Å. S2 has 2 Bi at 2.78 Å and 2 Pb at 2.94 Å. S3 has 2 Bi at 2.95 Å and 4 Pb (2 at 3.08, 1 at 3.37 and 1 at 3.51 Å). S4 has 3 Pb (1 at 2.85 and 2 at 3.35 Å) and 2 Bi at 2.90 Å.", "DFT ends in this structure both from the starting structure and from a learned potential's guess.", "Formation energy: −0.569 eV per atom, from fcc Pb (space group Fm-3m), rhombohedral Bi (space group R-3m) and orthorhombic S₈ (space group Fddd).", "Magnetism: no moments survive from a start with parallel spins.", "Band gap (vdW-DF2): 0.85 eV, indirect, from a point near k = (0, 0.67, 0) to the zone-boundary point k = (0, 1, 0). At their nearest, the two edges' k-points lie 0.15 Å⁻¹ apart. The least direct gap is 0.90 eV, at the zone-boundary point k = (0, 1, 0). Spin–orbit coupling, which is left out, may narrow or close this gap. In our tests on 266 insulators with bismuth, pooled over methods from PBE and r²SCAN to hybrids and G₀W₀, it took 0.45 eV off the gap in the median, and up to 1.7. Here k is in the reciprocal axes of the conventional cell."]}, "run_times": {"this_calculation": ["The learned potential PET-MAD, first guess at the structure, which DFT may not use (22 atoms): 9 s on 4 vCPUs (Intel Xeon).", "VASP, vdW-DF2 single point, 2 runs (22 atoms, 12 k-points, spin-polarised, light settings): 2.2 to 3.2 min each on 32 vCPUs (AMD EPYC).", "The learned potential PET-OMat, finite-difference Hessian to precondition DFT's relaxation, 5 runs (22 atoms): 12 to 16 s each on 4 vCPUs (AMD EPYC), summing to 73 s.", "VASP, vdW-DF2 relaxation, 5 runs (22 atoms): from 4.5 min (12 k-points, 4 steps) to 15 min (24 k-points, 8 steps) on 32 vCPUs, summing to 48 min.", "VASP, vdW-DF2 single point with band energies (22 atoms, 40 k-points, bands at 83 k-points): 12 min on 32 vCPUs (AMD EPYC).", "Together these used 35 vCPU-hours."]}}